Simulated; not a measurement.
{"formula": "Ti3Mo2Pt", "space_group": "Cmmm", "property": "orbital make-up of the electronic states", "method": {"name": "r²SCAN, with Löwdin's projections of the states", "program": "our DFT code", "known_error": "In our tests on 61 crystals, our DFT code and VASP agreed within 0.05 eV on a centre and 1 point on a share nine times in ten, but another choice of orbitals often changes a share by 10 to 60% of itself, and typically moves a centre by 0.1 eV, or by 0.3 for an early metal's d and 0.7 for a metal's p."}, "notes": ["Our DFT code projects the states on free atoms' orbitals, made orthogonal by Löwdin's method, and our own script averages over energy, so counts and shares are approximate.", "A shell's centre is the mean energy of the middle 80% of its filled states, over all its element's atoms, and its marks are the means around their 10% and 90% points. Its count includes its share of the bonds, so a formally empty shell has one too.", "Energies are from the Fermi level, and states are counted down to −12 eV, or −17 for Ti 3d and Mo 4d. A shell may have gaps between its marks, so its centre is a mean and needn't be a level. Weight in a distant band can pull a mark far out, and the centre too.", "Densities of states are of both spins, and are converged to about 5%, except beside narrow peaks and in dips. Those at the Fermi level are averaged over about 0.1 eV, so beside a steep edge they take in its tail.", "The rest of the states lies in shells that aren't named, such as most elements' outer s, or in no orbital, as between the atoms. Most metals' empty p shells aren't projected on, so their neighbours' counts and shares take in part of that weight.", "These states are calculated without spin–orbit coupling, which would split Pt 5d."], "values": {"filled_shells": {"Ti 3d": {"electrons_per_atom": 2.8, "centre_eV": -1.78, "lower_mark_eV": -4.3, "upper_mark_eV": -0.4}, "Mo 4d": {"electrons_per_atom": 5.5, "centre_eV": -1.8, "lower_mark_eV": -3.6, "upper_mark_eV": -0.5}, "Pt 5d": {"electrons_per_atom": 8.8, "centre_eV": -4.34, "lower_mark_eV": -5.2, "upper_mark_eV": -2.6}}, "states_at_the_fermi_level_per_eV_per_atom": 0.74, "mean_states_per_eV_per_atom_in_ranges_from_the_fermi_level": {"−1.5 to 0 eV": 1.21, "−0.3 to 0 eV": 0.82, "0 to 0.3 eV": 0.78, "0 to 1.5 eV": 0.74}, "shares_at_the_fermi_level_percent": {"Ti 3d": 42, "Mo 4d": 36, "Pt 5d": 5, "the rest": 17}, "states_at_the_fermi_level_per_eV_per_atom_of_its_element": {"Ti 3d": 0.63, "Mo 4d": 0.79, "Pt 5d": 0.23}}, "structure": {"cell": {"a": 4.438, "b": 13.329, "c": 6.294}, "sites": [["Ti", "4k", 0, 0, 0.2468], ["Ti", "8n", 0, 0.3345, 0.2442], ["Mo", "2b", 0.5, 0, 0], ["Mo", "2c", 0.5, 0, 0.5], ["Mo", "4i", 0, 0.1683, 0], ["Pt", "4j", 0, 0.1662, 0.5]], "relaxed_in": "r²SCAN", "starting_structure": "a calculated one from the Alexandria database"}, "ground_state": {"method": "r²SCAN", "program": "our DFT code", "energy_above_hull_meV_per_atom": 41, "magnetic_order": "none"}, "notes_on_the_results": {"notes": ["Within 1.5 eV of the Fermi level the density of states, per eV and atom and averaged over about 0.1 eV, is highest (1.61) at −0.95 eV. It stays above half of that from −2.33 to −0.12 eV, which reaches beyond those 1.5 eV. Within 1.5 eV of the Fermi level it is lowest (0.59) at +0.40 eV."]}, "run_times": {"this_property": ["Our DFT code, r²SCAN single point with density of states (12 atoms, 486 k-points, 2,816-point k-mesh for the density of states): 55 s on 16 vCPUs (AMD EPYC)."]}}